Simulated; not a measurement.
{"formula": "V2GeC", "space_group": "P6_3/mmc", "property": "a first look at the phonon spectrum and its stability", "method": {"name": "harmonic phonons in a learned potential, starting from the crystal as relaxed in r²SCAN", "program": "the learned potential PET-OMat", "settings": {"potential": "PET-OMat"}, "run_in": "PET-OMat", "by_quantity": ["standard entropy: PET-OMat, harmonic, on a structure that the potential relaxed and DFT didn't, at 298 K", "heat capacity: PET-OMat, harmonic, at constant volume, on a structure that the potential relaxed and DFT didn't, at 298 K", "highest phonon at Γ without LO–TO splitting: PET-OMat, harmonic, on a structure that the potential relaxed and DFT didn't"], "in_general": "The potential, and not DFT, relaxes the crystal. Force constants come from moving each atom in a supercell. A potential has no electric fields or spins, so the LO–TO splitting is missing. In PET-MAD, 14 of 217 non-magnetic crystals known at room temperature have imaginary modes, and nine in ten of the stable ones' entropies lie within 8% of measured ones (CRC Handbook; Robie and Hemingway, 1995). The potential gives the forces, and no DFT is run. Our own scripts relax the crystal, and find the force constants and frequencies at the calculated wavevectors. phonopy interpolates, and the scripts sum over its modes."}, "notes": ["Dispersion: every mode's frequency in cm⁻¹ along three lines from Γ, in the reciprocal axes of the conventional cell, up to the wave that doubles the primitive cell. A point with * is interpolated."], "structure": {"cell": {"a": 3.001, "c": 12.031}, "sites": [["V", "4f", "1/3", "2/3", 0.5888], ["Ge", "2c", "1/3", "2/3", 0.25], ["C", "2a", 0, 0, 0]], "relaxed_in": "r²SCAN", "starting_structure": "a calculated one from the Materials Project"}, "values": {"has_no_imaginary_phonon_by_a_learned_potential": true, "lowest_optical_phonon_at_Γ_(negative_if_imaginary)_by_a_learned_potential_in_cm⁻¹": 113, "highest_phonon_at_Γ_without_the_LO_shift_by_a_learned_potential_in_cm⁻¹": 651, "lowest_phonon_among_the_waves_that_double_the_cell_(negative_if_imaginary)_by_a_learned_potential_in_cm⁻¹": 62, "most_imaginary_phonon_(negative_or_0_if_there_is_none)_by_a_learned_potential_in_cm⁻¹": 0, "top_of_the_phonon_spectrum_by_a_learned_potential_in_cm⁻¹": 679, "mean_phonon_frequency_by_a_learned_potential_in_cm⁻¹": 330, "ratio_of_the_lowest_phonon_gap's_upper_edge_to_its_lower_(1_if_there_is_no_gap)_by_a_learned_potential": 1.64, "zero-point_energy_by_a_learned_potential_in_meV_per_atom": 61.3, "vibrational_entropy_at_298_K_by_a_learned_potential_in_J/(K·mol_of_atoms)": 20.3, "harmonic_heat_capacity_at_298_K_by_a_learned_potential_in_J/(K·mol_of_atoms)": 19.8}, "notes_on_the_results": {"notes": ["Harmonic phonons in the learned potential PET-OMat, which learned PBE, from moving each atom in a supercell at least 12 Å across. The potential itself relaxed the crystal, to 11.88 Å³ per atom, and every value here is for that structure, which DFT didn't relax.", "Stability: no mode is imaginary at the wavevectors that were calculated, and the interpolation finds none between them, though it can miss a weak instability to a uniform strain.", "At Γ the optical modes are at 113 (×2), 114 (×2), 161 (×2), 170, 186, 255 (×2), 261 (×2), 264, 336, 351, 608, 608, 649 (×2) and 651 (×2) cm⁻¹. The whole spectrum's top is 679 cm⁻¹.", "On the zone's boundary, where a wave doubles the cell, the lowest mode at each point is 62 cm⁻¹ at A, 132 cm⁻¹ at M and 133 cm⁻¹ at L. The softest has 53% of its kinetic energy on V and 41% on Ge, and moves the atoms mostly perpendicular to c.", "Branches, with each element's share of their kinetic energy: 18 from 0 to 351 cm⁻¹ (64% V, 33% Ge); 2 from 578 to 608 cm⁻¹ (91% C); 4 from 645 to 679 cm⁻¹ (94% C). The widest gap between them spans 227 cm⁻¹. The lowest gap runs from 351 to 578 cm⁻¹, and the frequency of its upper edge is 1.64 times that of its lower edge.", "The mean frequency is 330 cm⁻¹. By element it is 271 for V, 169 for Ge and 607 for C. At 298 K the root-mean-square displacement along one axis, averaged over all directions, is 0.057 Å for V, 0.069 Å for Ge and 0.063 Å for C.", "The zero-point energy is 61.3 meV per atom, and the vibrational free energy, with it, is 34 meV per atom at 298 K, −56 at 600 K and −230 at 1000 K. At 298 K the entropy is 20.3 and the heat capacity at constant volume 19.8 J/(K·mol of atoms), which is 79% of 3R. These leave out anharmonicity, thermal expansion and any part of the electrons or spins.", "Along (ζ, 0, 0), ζ = 0: 0 (×3), 113 (×2), 114 (×2), 161 (×2), 170, 186, 255 (×2), 261 (×2), 264, 336, 351, 608, 608, 649 (×2), 651 (×2); ζ = 1/8*: 59, 74, 102, 105, 115, 132, 137, 166, 174, 188, 209, 240, 260, 263, 267, 279, 337, 348, 607, 607, 649, 651, 653, 655; ζ = 1/4: 103, 110, 121, 142, 156, 166, 180, 189, 220, 223, 225, 252, 266, 268, 282, 297, 338, 340, 600, 602, 648, 650, 662, 663; ζ = 3/8*: 125, 129, 142, 169, 185, 194, 219, 221, 228, 248, 260, 265, 266, 273, 301, 309, 331, 339, 588, 590, 646, 647, 672, 674; ζ = 1/2: 132, 133, 164, 168, 190, 205, 238, 241, 256, 257, 258, 259, 263, 271, 309, 318, 331, 332, 581, 583, 645, 646, 678, 679.", "Along (ζ, ζ, 0), ζ = 0: as above; ζ = 1/6*: 102, 124, 127, 160, 162, 175, 200, 205, 220, 229, 234, 256, 276, 279, 281, 298, 335, 339, 596, 599, 652, 654, 662, 663; ζ = 1/4: 128, 140, 162, 168, 195, 199, 234, 244, 245, 251, 257, 264, 293, 298, 300, 302, 324, 332, 583, 584, 659, 660, 669, 671; ζ = 1/3*: 149 (×2), 165, 168, 202 (×2), 256, 258, 258 (×2), 260 (×2), 301 (×2), 305 (×2), 322, 325, 578, 578, 668 (×2), 670 (×2); ζ = 1/2: 132, 133, 164, 168, 190, 205, 238, 241, 256, 257, 258, 259, 263, 271, 309, 318, 331, 332, 581, 583, 645, 646, 678, 679.", "Along (0, 0, ζ), ζ = 0: as above; ζ = 1/8*: 16 (×2), 24, 102 (×2), 124 (×2), 157, 160 (×2), 197, 255 (×2), 260 (×2), 263, 336, 351, 608, 608, 649 (×2), 651 (×2); ζ = 1/4*: 32 (×2), 48, 90 (×2), 133 (×2), 138, 157 (×2), 212, 256 (×2), 257, 260 (×2), 339, 349, 608, 608, 650 (×2), 651 (×2); ζ = 3/8*: 47 (×2), 71, 76 (×2), 116, 141 (×2), 154 (×2), 226, 249, 257 (×2), 259 (×2), 341, 347, 608, 608, 650 (×2), 651 (×2); ζ = 1/2: 62 (×4), 94 (×2), 148 (×4), 239 (×2), 258 (×4), 344 (×2), 608 (×2), 650 (×4)."]}, "run_times": {"this_calculation": ["The learned potential PET-OMat, relaxation, and finite-displacement phonons in a supercell (256 atoms, 48 displacements): 35 s on 4 vCPUs (Intel Xeon).", "phonopy, phonon spectrum and thermal properties from given force constants (8 atoms): 1 s on 4 vCPUs (Intel Xeon).", "phonopy, phonon dispersion from given force constants (8 atoms): 1 s on 4 vCPUs (Intel Xeon).", "Together these used 2.5 vCPU-minutes."]}}